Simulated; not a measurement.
{"molecule": "MnEt(CO)4", "what": "The cross section and rate for the ionisation of tetracarbonyl(ethyl)manganese by electrons, with its polarisability, in the gas", "formula": "C6H5MnO4", "ligands": {"Et": "ethyl", "CO": "carbonyl"}, "about": "Each species is calculated as one molecule in vacuum, in its lowest form found. Molecules are chosen to fill series, and some have never been made.", "note": "MnEt(CO)4 has 1 further Mn–C contact at a bonding distance (2.24 Å) and 1 further Mn–H contact at a bonding distance (1.76 Å).", "series": ["The ions of Mn(CO)4X, in the gas"], "method": {"structure": "The lowest form found of the neutral, a singlet, from starts that the learned potential OrbMol-v2 proposed. It was relaxed in ωB97X-D3(BJ), in PySCF.", "cross_section": "The binary-encounter-Bethe (BEB) model of Kim and Rudd (Phys. Rev. A 50, 3954), a formula with no fitted constant, on the binding and kinetic energies of Hartree–Fock orbitals from PySCF 2.15.1. Those are in def2-TZVP. The level with the largest share (96%) of the orbital that ωB97X-D3(BJ)'s ion lacks is moved to ωB97M-V's vertical ionisation energy, as is any that lies above that, and the others keep Hartree–Fock's energies, which are often too deep. The rates depend strongly on those levels, so they're rougher than the peak. It's the total over all the ions that a collision gives, but leaves out excitation followed by autoionisation. Orbitals of like energies are listed together. Atoms beyond Ne have that basis uncontracted, and SBKJC core potentials, after Huo and Kim (Chem. Phys. Lett. 319, 576). Ionisation from those cores is left out.", "on_G₀W₀'s_levels": "The same sum, on ωB97X-D3(BJ)'s orbitals in that basis, with their binding energies from PySCF's G₀W₀ (density-fitted, by analytic continuation), and with no level moved. Each estimates a band of the photoelectron spectrum, without spin–orbit coupling, though beyond about 20 eV a real band often breaks up into satellites. Levels that DFT puts deeper than 40 eV only keep DFT's energies, and are marked so. A level's make-up is Löwdin's, in the free atoms' orbitals.", "dipole_and_polarisability": "ωB97M-V without its VV10 term, in PySCF, with all electrons in x2c-TZVPPall and diffuse functions. The polarisability is the electronic part alone, from the dipole in small static fields."}, "checks_against_measurements": ["On 1 measured peak cross section of a transition metal's compound, BEB on Hartree–Fock's levels is off by 0.30 Å² (2.0%), but that is too few to judge. BEB on G₀W₀'s levels is off by 9.7%.", "The rates, and the cross sections away from the peak, aren't checked.", "On 23 measured first photoelectron bands of transition metals' compounds (mostly closed shells), G₀W₀ is off by a mean of 0.25 eV (2.6%) and at most 0.7 eV, which passes the limit of 5% that was set beforehand. Their deeper levels aren't checked.", "On 16 measured polarisabilities (of hydrides, halides, three metallocenes and OsO4), ωB97M-V is off by a mean of 0.31 Å³ (3.6%), which passes the limit of 6% that was set beforehand, as do its trends. It had no case like this one, so this counts as unchecked."], "doubts": ["Some of these results are doubtful; see the notes after them."], "vertical_ionisation_energy_eV": {"ωB97M-V": 7.96, "PBE0-D3(BJ)": 8.1, "r²SCAN-D4": 8.3, "B2GP-PLYP-D3(BJ)": 8.9}, "Hartree–Fock_orbitals_[binding_eV,kinetic_eV,electrons]": [[9.1, 39.8, 2], [10.5, 121.1, 2, "moved to the ionisation energy"], [10.7, 121.4, 2], [11.3, 130.4, 2], [13.5, 31.6, 2], [14.6, 33.0, 2], [15.9, 33.6, 2], [15.9, 43.7, 2], [16.6, 57.4, 4], [16.9, 48.1, 2], [17.3, 54.4, 4], [17.8, 52.3, 6], [18.1, 48.3, 6], [19.5, 52.0, 2], [22.0, 70.4, 6], [22.4, 35.6, 2], [22.9, 56.1, 2], [28.1, 35.0, 2], [41.2, 77.5, 8], [67.3, 93.2, 6], [105.0, 51.0, 2], [308.3, 436.1, 12], [562.2, 794.4, 8]], "BEB_cross_section_Å²": {"8 eV": 0.00298, "10 eV": 0.302, "12 eV": 0.842, "15 eV": 1.8, "20 eV": 4.5, "30 eV": 10.4, "50 eV": 16.2, "70 eV": 18.2, "100 eV": 18.7, "200 eV": 16.1, "500 eV": 10.1, "1000 eV": 6.33}, "its_peak": {"eV": 94, "Å²": 18.7}, "BEB_rate_coefficient_for_Maxwellian_electrons_m³_per_s": {"kT = 2 eV": {"value": 4.3e-16, "with_the_methods'_highest_and_lowest_ionisation_energies": [3.5e-16, 4.3e-16]}, "kT = 3 eV": {"value": 2.9e-15, "with_the_methods'_highest_and_lowest_ionisation_energies": [2.6e-15, 2.9e-15]}, "kT = 5 eV": {"value": 1.8e-14, "with_the_methods'_highest_and_lowest_ionisation_energies": [1.7e-14, 1.8e-14]}, "kT = 10 eV": {"value": 1e-13, "with_the_methods'_highest_and_lowest_ionisation_energies": [1e-13, 1e-13]}}, "on_G₀W₀'s_levels": {"G₀W₀_levels_[binding_eV,kinetic_eV,electrons,make-up]": [[8.1, 116.0, 2, "67% Mn 3d"], [8.3, 119.9, 2, "72% Mn 3d"], [8.5, 122.8, 2, "74% Mn 3d"], [9.0, 54.0, 2, "61% C 2p, 21% Mn 3d"], [12.9, 31.3, 2, "50% C 2p, 42% H 1s"], [13.8, 35.8, 2, "58% C 2p, 26% H 1s"], [14.0, 51.0, 2, "32% C 2s, 29% C 2p"], [14.5, 53.3, 2, "38% C 2p, 20% C 2s"], [14.5, 60.9, 2, "28% C 2p, 25% O 2p"], [14.8, 52.1, 2, "36% C 2p, 21% Mn 3d"], [15.5, 48.9, 2, "53% O 2p, 36% C 2p"], [15.5, 54.7, 6, "67% O 2p, 29% C 2p"], [16.1, 46.7, 2, "43% O 2p, 42% C 2p"], [16.2, 52.3, 6, "59% O 2p, 34% C 2p"], [16.5, 41.5, 2, "47% C 2p, 35% O 2p"], [16.8, 55.7, 2, "46% O 2p, 23% C 2p"], [18.6, 71.2, 4, "54% O 2p, 20% O 2s"], [19.1, 69.1, 2, "53% O 2p, 20% O 2s"], [19.5, 54.1, 2, "31% C 2s, 24% O 2p"], [20.2, 35.3, 2, "37% C 2s, 34% H 1s"], [24.6, 36.1, 2, "59% C 2s, 27% H 1s"], [34.7, 78.6, 8, "57% O 2s"], [58.2, 92.9, 6, "98% Mn 3p", "DFT's"], [90.8, 50.7, 2, "94% Mn 3s", "DFT's"], [282.1, 435.4, 12, "99% C 1s", "DFT's"], [525.3, 793.7, 8, "100% O 1s", "DFT's"]], "BEB_cross_section_Å²": {"10 eV": 0.509, "12 eV": 1.22, "15 eV": 2.45, "20 eV": 6.42, "30 eV": 13.3, "50 eV": 19.7, "70 eV": 21.7, "100 eV": 22.1, "200 eV": 18.8, "500 eV": 11.7, "1000 eV": 7.29}, "its_peak": {"eV": 89, "Å²": 22.2}, "BEB_rate_coefficient_for_Maxwellian_electrons_m³_per_s": {"kT = 2 eV": 6.4e-16, "kT = 3 eV": 4.2e-15, "kT = 5 eV": 2.5e-14, "kT = 10 eV": 1.3e-13}, "agreement": "Its first level, at 8.07 eV, is 1% above ωB97M-V's vertical ionisation energy. Its peak is 19% above that on Hartree–Fock's levels, and its rate at kT = 3 eV is 43% above theirs."}, "in_ωB97M-V": {"dipole_moment_D": 2.32, "mean_polarisability_Å³": 16.9}, "atoms_in_ωB97X-D3(BJ)_Å": "Mn 0.000 0.000 0.000; C -0.382 -2.196 -0.258; C 0.518 -1.778 0.856; H -1.323 -2.673 0.050; H -0.804 -1.281 -0.896; H 0.095 -2.787 -1.053; H 0.141 -1.984 1.864; H 1.561 -2.101 0.760; C -0.740 1.266 -1.090; O -1.202 2.062 -1.771; C 0.957 1.052 1.115; O 1.585 1.663 1.852; C -1.429 0.096 1.192; O -2.277 0.164 1.949; C 1.503 -0.147 -1.090; O 2.443 -0.226 -1.729", "notes_on_the_results": {"doubts": ["The double hybrid lies 0.60 eV outside the other functionals' range for the vertical ionisation energy. Either side may be wrong, as where one determinant describes a species badly."]}, "run_times": ["ωB97X-D3(BJ) relaxations of a neutral species, with its vibrations, and its single points in four functionals and with spin–orbit coupling, and its ions at that structure, its Hartree–Fock orbitals and its dipole in small fields, in PySCF (16 atoms): 1,505 s on 8 vCPUs (Intel Xeon).", "ωB97X-D3(BJ) single points of a neutral and its cation, with the neutral's Hartree–Fock orbitals and G0W0 levels, in PySCF (16 atoms): 369 s on 8 vCPUs (Intel Xeon)."]}